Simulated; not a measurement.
{"property": "capture of carriers at a defect's level", "host": "wurtzite ZnO", "formula": "ZnO", "space_group": "P6_3mc", "defect": "Se on a site of O", "symbol": "Se_O", "level": "(+2/+1)", "series": ["Capture at the levels of Se_O in wurtzite ZnO", "Capture at the (+2/+1) level of Se_O in wurtzite ZnO, alone and with a neighbouring defect", "Capture at the (+2/+1) level of defects on a site of O in wurtzite ZnO", "Capture at the (+2/+1) level of Se on an anion's site, in several hosts"], "method": "Every value is calculated by DFT, and not measured, in our plane-wave PAW DFT code. Each is under its method's name: the screened hybrid HSE06; DD-r²SCAN, which is r²SCAN with a share of 1/ε∞ = 0.229 of unscreened exact exchange; the middle-range hybrid HISS; or plain r²SCAN, whose gap is too narrow. The cell has 140 sites, on r²SCAN's lattice, with one mean-value k-point and smooth cutoffs centred on 510 eV (HSE06 and HISS) and 540 eV (DD-r²SCAN and r²SCAN). Each charge's start came from a search of many sites, shapes and spins in r²SCAN and HSE06. HSE06 relaxed those starts. To find two states that a downhill path joins, one charge's structure is then given the other charge and relaxed. Each method relaxed both states at those spins, and followed each along the line through the minima, with closed shells kept unpolarised. Lower electronic states were searched for at both minima's structures, and not at the other points. The points take a looser SCF tolerance than the default, which moved a test's energy by under 0.2 meV. Where the carrier leaves its orbital on the defect, the difference of the two curves is extended as a straight line. Levels have Kumagai and Oba's correction (Phys. Rev. B 89, 195205), and count from that method's own band edges. The ions beyond the cell are added, as a second vibration that a point charge displaces, to the relaxation energies, Huang–Rhys factors, light, barriers and cross-sections. Cross-sections follow Alkauskas, Yan and Van de Walle (Phys. Rev. B 90, 075202), on each method's anharmonic curves. All take HSE06's electron–phonon coupling with the bands within 26 meV of the edge, uncorrected for the cell's charge, and a point charge's Sommerfeld factor at HSE06's harmonic mean mass. That analysis is by our own code. There is no spin–orbit coupling, dispersion term, vibrational entropy or narrowing of the gap by vibrations.", "lab_check": {"result": "This kind missed most of the marks that were set before it was compared with measurements. Only its levels passed. The figures are HSE06's, mostly for Si, Ge and GaN, and no gate oxide or silicon nitride was checked.", "levels": "Passed in HSE06 and DD-r²SCAN, and missed in the other two. 55 of 57 were found, and missed by 0.13 eV on average (10% of the gap), and by up to 0.67. DD-r²SCAN's missed by 0.13, HISS's by 0.18 and r²SCAN's by 0.28. Differences within a host missed by 0.14 eV, which is 90% of their mean size, though those over 0.2 eV had the right sign in 93% of pairs. The only three in oxides (Ga₂O₃ and ZnO) were all about 0.4 eV too shallow (34 to 71% of their depth). HSE06's gaps of GaN and AlN are 8% too narrow, and the other hybrids' 5 to 16% too wide. Oxides' gaps may be further off.", "relaxation_energies": "Missed. 20 were too large by 0.17 eV on average (53% of the measured mean), as an offset and not a factor, and the other hybrids' were larger still. In GaN about 0.07 eV of that comes from how the measured ones are defined. Changes within a host were good to 28%, and those over 0.1 eV had the right sign in 96% of pairs. Ten phonon energies were 37% too low, largely as they leave out the ions beyond the cell.", "light": "Missed. All 16 energies were too low, by 0.45 eV on average (17%; DD-r²SCAN's missed by 12% and HISS's by 11%) and by up to 1.3 in ZnO, though changes over 0.2 eV within a host all had the right sign. Ten widths in GaN were within 11% on average, but their order was unreliable.", "cross_sections": "Missed badly. 30 of 44 got a value. The 16 that release under three times their relaxation energy were off by a median factor of 10, and by up to 10⁵. The other 14 were off by a median factor of about 6,000, and by up to 10¹⁰ or more, nearly all too low, as were all 7 at attractive centres.", "barriers": "Missed. The cross-sections' own had a value for only 11, which missed by 0.02 eV on average, or as much as their size. Of the 16 classical barriers on the curves, 8 were under 0.1 eV, and the rest were 0.12 to 2.3 eV. So a high barrier or a small cross-section here doesn't show that the real capture is slow."}, "known_error": "A random sample, of 69 levels of 25 defects, was repeated in HSE06 in a cell about twice as large, at one k-point. In gaps over 2 eV the levels moved by 0.3% of the gap on average, the relaxation energies by 1.5% of their mean and the barriers by 5% of theirs. In narrower gaps those were 1.3%, 7% and 27%, the last mostly in a few cases. Cross-sections typically moved under twofold, but at worst by over 10⁵ (in Ge). By the later, fuller set of those repeats, about one in nine distances between the minima, and one in seven Huang–Rhys factors, moved by 10% or more. Searching 26 crossings in all coordinates changed their barriers by about 20% of their mean, and lowered 5 by over 0.1 eV. In a small cell, VASP's HSE06 repeated 172 sums of the two relaxation energies to 0.3% of their mean in the wider gaps, and to 0.5% in the narrower. In one more it ended in another electronic state, and was 55% higher. A barrier that rests on an extended curve is rough. Searching 47 defects again, with three times the random moves, found a state that was over 0.1 eV lower at 5 of their 154 stable charges (3%), all in oxides.", "definitions": "Q is the mass-weighted distance along the straight line from the higher charge's minimum (x = 0) to the lower's (x = 1). A charge's relaxation energy is its energy at the other's structure above its own minimum. Its phonon energy is from the cell's curvature along Q about that minimum, and its Huang–Rhys factor counts the phonons in its relaxation. A barrier on the curves is the least classical energy at which the two states meet, with the carrier at its band's edge. Tunnelling or a crossing off the line can make a real activation energy far lower, and a repulsive centre's field adds to it. Marcus's is (released − λ)²/4λ, for the mean relaxation energy λ, where the two are within twofold. A capture is inverted if it releases more than the final charge's relaxation energy. Light's energies are vertical ones, between the level and that band's edge. They're given where they lie in the gap and both charges keep the carrier on the defect, and don't show that it glows. A width is at half height, for a Gaussian. It takes one vibration along the line for all those in the cell, and so is narrower than they would give wherever soft and stiff ones both take part. A cross-section is for direct capture by many phonons alone, into one final structure, and is the coefficient over √(3kT/m), with the density-of-states mass. It leaves out capture through excited or hydrogen-like states, other vibrations, Auger capture and light, so a real one can be far larger. The carrier is taken to be in its band, though many oxides trap holes by themselves. A host's atom between the sites, with an empty site beside it, has sometimes just swung aside by about 1 Å, with its bonds whole. A small v is a vacancy.", "notes_with_values_in_HSE06_unless_they_name_another_method": ["Some of these results are doubtful; see the notes after them."], "band_gap_eV": {"HSE06": 2.54, "DD-r²SCAN": 3.35, "HISS": 3.46, "r²SCAN": 1.26}, "level_above_valence_band_eV": {"HSE06": 0.29, "DD-r²SCAN": 0.58, "HISS": 0.74}, "distance_between_the_minima_u½Å": {"HSE06": 9.25, "DD-r²SCAN": 9.16, "HISS": 8.98}, "longest_move_of_an_atom_Å": {"HSE06": 0.99, "DD-r²SCAN": 0.98, "HISS": 0.98}, "part_of_each_relaxation_energy_from_ions_beyond_the_cell_eV": 0.21, "states": [{"charge": 2, "net_spin_μB": 0, "structure_in_HSE06": "One Se lies 0.47 Å from a 4-fold site of O, with 1 O at 1.89 Å and 4 Zn at 2.38 to 2.63 Å. Of the host's other atoms, these have drawn together: Zn–O from 3.23 to 2.16 Å. Of the host's other atoms, these have drawn apart: O–Zn from 1.98 to 3.31 Å.", "relaxation_is_a_rough_one_from_an_extended_curve_in": "HSE06, DD-r²SCAN and HISS", "relaxation_energy_eV": {"HSE06": 1.27, "DD-r²SCAN": 1.43, "HISS": 1.78}, "phonon_energy_meV": {"HSE06": 41, "DD-r²SCAN": 42, "HISS": 46}, "Huang_Rhys_factor": {"HSE06": 29.0, "DD-r²SCAN": 32.0, "HISS": 38.0}}, {"charge": 1, "net_spin_μB": 1, "structure_in_HSE06": "One Se lies on a 4-fold site of O, with 4 Zn at 2.37 to 2.47 Å.", "relaxation_is_a_rough_one_from_an_extended_curve_in": "HSE06, DD-r²SCAN and HISS", "relaxation_energy_eV": {"HSE06": 2.4, "DD-r²SCAN": 2.6, "HISS": 2.77}, "phonon_energy_meV": {"HSE06": 29, "DD-r²SCAN": 30, "HISS": 30}, "Huang_Rhys_factor": {"HSE06": 78.0, "DD-r²SCAN": 82.0, "HISS": 87.0}}], "electron_capture": {"reaction": "Se_O(+2) + e⁻ → Se_O(+1)", "centre": "attractive", "energy_released_eV": {"HSE06": 2.26, "DD-r²SCAN": 2.77, "HISS": 2.72}, "barrier_rests_on_an_extended_curve_in": "HSE06, DD-r²SCAN and HISS", "barrier_on_the_curves_eV": {"HSE06": 0.01, "DD-r²SCAN": 0.01, "HISS": 0.0}, "Marcus's_barrier_eV": {"HSE06": 0.02, "DD-r²SCAN": 0.07, "HISS": 0.02}, "no_cross_section": "No usable electron–phonon coupling was obtained."}, "hole_capture": {"reaction": "Se_O(+1) + h⁺ → Se_O(+2)", "centre": "repulsive", "energy_released_eV": {"HSE06": 0.29, "DD-r²SCAN": 0.58, "HISS": 0.74}, "Marcus's_barrier_eV": {"HSE06": 0.33, "DD-r²SCAN": 0.26, "HISS": 0.26}, "no_cross_section": "No usable electron–phonon coupling was obtained."}, "agreement_between_methods": {"the_level_lies": {"in the gap's lower half": "HSE06, DD-r²SCAN and HISS"}, "the_lower_barrier_on_the_curves_is": {"the electron's": "HSE06, DD-r²SCAN and HISS"}, "the_electron's_capture_is": {"not inverted": "HSE06 and HISS", "inverted": "DD-r²SCAN"}, "the_hole's_capture_is": {"not inverted": "HSE06, DD-r²SCAN and HISS"}, "range_of_λ_among_the_hybrids_as_percent_of_its_mean": 22}, "atoms_in_HSE06": {"orbital_that_takes_the_carrier": "By Löwdin's projections at x = 0.44 and one k-point, which can make like atoms differ, it has 48% on Se1 (mostly p) and 23% on O1 (mostly p), and 4% on the half of the atoms that is furthest from the defect.", "bonds_and_near_distances_that_change_most_Å_from_+2_to_+1": ["O1–Se1 1.890 → 3.278", "O1–Zn8 3.307 → 1.994", "Zn4–O3 2.160 → 2.607", "Zn4–Zn6 2.697 → 2.900", "Zn4–Zn7 2.703 → 2.893", "O1–Zn5 2.155 → 1.979"], "columns": "atom | place at x = 0, in Å from the defect's middle | move to x = 1, in Å | moments at x = 0 and 1, in μB | Bader charges likewise", "nearest_atoms": ["Se1 | 0.00 0.00 0.00 | 0.28 -0.14 0.28 | 0.00 0.49 | -0.07 -0.55", "O1 | -0.98 0.58 -1.51 | -0.44 0.25 -0.85 | 0.00 0.03 | -1.13 -1.29", "Zn1 | -1.74 1.02 1.26 | 0.07 -0.01 -0.20 | 0.00 0.03 | 1.22 1.22", "Zn2 | 2.09 1.00 0.99 | 0.11 -0.03 0.12 | 0.00 0.01 | 1.23 1.21", "Zn3 | 0.19 -2.31 0.98 | 0.10 -0.09 0.07 | 0.00 0.03 | 1.23 1.21", "Zn4 | 0.51 -0.28 -2.56 | -0.29 0.11 0.37 | 0.00 0.06 | 1.28 1.25", "O2 | 2.02 0.86 -2.42 | -0.13 -0.07 0.13 | 0.00 0.10 | -1.29 -1.26", "Zn5 | -1.30 2.71 -1.47 | -0.06 -0.04 -0.17 | 0.00 0.00 | 1.32 1.31", "O3 | 0.33 -0.17 -4.71 | -0.07 0.03 -0.09 | 0.00 0.00 | -1.31 -1.32", "Zn6 | 2.08 0.90 -4.41 | -0.15 -0.08 0.10 | 0.00 0.01 | 1.30 1.30", "Zn7 | 0.27 -2.22 -4.43 | 0.00 0.13 0.07 | 0.00 0.00 | 1.30 1.30", "Zn8 | -1.34 0.80 -4.79 | -0.08 0.04 0.44 | 0.00 0.00 | 1.27 1.30"]}, "curves_in_HSE06": {"columns": "x | Q in u½Å | the cell's energy in eV above its own minimum, of Se_O(+2) | of Se_O(+1). Brackets mark a point that the curve leaves out, as one charge's electrons are changing their state there or before it, and a dash one that wasn't obtained.", "points": ["-0.29 | -2.72 | 2.677 | –", "-0.24 | -2.19 | 1.460 | (3.776)", "-0.17 | -1.58 | 0.634 | (2.937)", "-0.12 | -1.13 | 0.283 | (2.567)", "0.00 | 0.00 | 0.000 | (2.077)", "0.11 | 1.03 | 0.133 | 1.627", "0.22 | 2.05 | 0.411 | 1.208", "0.33 | 3.08 | 0.713 | 0.899", "0.44 | 4.11 | 0.968 | 0.676", "0.56 | 5.14 | 1.136 | 0.500", "0.67 | 6.16 | 1.196 | 0.343", "0.78 | 7.19 | 1.147 | 0.196", "0.89 | 8.22 | (1.047) | 0.067", "1.00 | 9.25 | (0.972) | 0.000", "1.18 | 10.87 | (1.323) | 0.358", "1.22 | 11.28 | (1.583) | 0.619", "1.30 | 12.06 | (2.416) | 1.455", "1.38 | 12.74 | (3.635) | 2.679"]}, "host_crystal": {"primitive_cell_Å": ["3.2354 0.0000 0.0000", "-1.6177 2.8020 0.0000", "0.0000 0.0000 5.2115"], "supercell_matrix": [[2, 4, -1], [1, -3, -1], [-4, -3, -1]], "nearest_image_Å": 12.4, "means_over_directions_in_r²SCAN": {"optical_permittivity": 4.36, "static_permittivity": 9.08, "mean_longitudinal_optical_phonon_meV": 70}, "masses_of_one_band_and_valley_in_HSE06": {"electron": {"density_of_states": 0.25, "harmonic_mean": 0.25}, "hole": {"density_of_states": 1.7, "harmonic_mean": 0.7}}}, "notes_on_the_results": {"notes_with_values_in_HSE06_unless_they_name_another_method": ["In HSE06 a curve has a hump between the minima, so the straight line is a poor path, and its barriers, phonon energies and cross-sections may be far off.", "In DD-r²SCAN and HISS an atom moves by over 0.6 Å, so one straight vibration describes the change only roughly.", "In r²SCAN a carrier spread over the cell on relaxing, so there are no values."]}, "run_times": ["HSE06 relaxation and search for lower electronic states in our DFT code, 3 runs (140 atoms): 20 to 46 s each on one H100.", "HSE06 in our DFT code: both charges' relaxations, the points of both curves, and the searches for lower electronic states (140 atoms): 247 s on one H100.", "HSE06 relaxation of the perfect supercell, and band edges in the primitive cell, in our DFT code (140 atoms): 13 s on one H200.", "HSE06 electron–phonon couplings with the band edges in our DFT code (140 atoms): 45 s on one H100.", "DD-r²SCAN in our DFT code: both charges' relaxations, the points of both curves, and the searches for lower electronic states (140 atoms): 320 s on one H100.", "DD-r²SCAN relaxation of the perfect supercell, and band edges in the primitive cell, in our DFT code (140 atoms): 17 s on one H200.", "HISS in our DFT code: both charges' relaxations, the points of both curves, and the searches for lower electronic states (140 atoms): 310 s on one H100.", "HISS relaxation of the perfect supercell, and band edges in the primitive cell, in our DFT code (140 atoms): 26 s on one H200.", "r²SCAN in our DFT code: both charges' relaxations, the points of both curves, and the searches for lower electronic states (140 atoms): 885 s on 32 vCPUs (AMD EPYC 9755).", "r²SCAN relaxation of the perfect supercell, and band edges in the primitive cell, in our DFT code (140 atoms): 12 s on 32 vCPUs (AMD EPYC)."]}